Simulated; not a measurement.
{"formula": "CrVAsO6", "space_group": "P4_2nm", "property": "magnetic ground state among collinear orders", "method": {"name": "r²SCAN+U (U = 1 eV on Cr and 1 eV on V)", "program": "dft", "known_error": "On oxides and halides with a U in our tests, it told rightly whether a magnet has a net moment or is an antiferromagnet in 158 of 184, missed measured ordered moments by 0.3 μB on average, and gave an order to 10 of 11 that really have none. Its competing phases and elements may have used one too. Put on one zero, their energies agreed within 0.13 meV per atom in nine of ten, but about one magnetic run in fifty ended in another state."}, "notes": ["The moments are spins alone, and a site's is that within a sphere whose radius is about 0.4 of its atom's shortest bond.", "In our tests on oxides, the gap in r²SCAN with a U missed measured ones by 0.5 eV on average, and was about as often too wide as too narrow."], "caution": "Some of these results are doubtful; see the notes after them.", "structure": {"cell": {"a": 4.441, "c": 8.74}, "sites": [["Cr", "2a", 0, 0, 0], ["V", "2a", 0, 0, 0.3309], ["As", "2a", 0, 0, 0.6642], ["O", "4c", 0.1883, 0.1883, 0.503], ["O", "4c", 0.1944, 0.1944, 0.8217], ["O", "4c", 0.2077, 0.2077, 0.1662]], "relaxed_in": "r²SCAN+U (U = 1 eV on Cr and 1 eV on V)", "starting_structure": "a calculated one from the Alexandria database"}, "values": {"magnetic_order": "antiferromagnetic", "kind_of_order_is_decided_in_this_method": true, "net_moment_μB_per_formula_unit": 0.0, "site_moments_μB": {"Cr": [2.35, -2.35], "V": [0.86, -0.86]}, "list_of_orders": [{"order": "the ground state's order (spins opposed in all of the Cr–V pairs at 2.94 Å, none at 3.46 Å and none of the Cr–Cr pairs at 4.43 Å)", "energy_meV_per_magnetic_atom": -17.7}, {"order": "spins opposed in all of the Cr–V pairs at 2.94 Å, half at 3.46 Å and all of the Cr–Cr pairs at 4.43 Å", "energy_meV_per_magnetic_atom": -9.7}, {"order": "spins opposed in all of the Cr–V pairs at 2.94 Å, half at 3.46 Å and half of the Cr–Cr pairs at 4.43 Å", "energy_meV_per_magnetic_atom": -9.1}, {"order": "parallel spins", "energy_meV_per_magnetic_atom": 0}]}, "ground_state": {"method": "r²SCAN+U", "program": "dft", "energy_above_hull_meV_per_atom": 0}, "notes_on_the_results": {"notes": ["By their coarse meshes of k-points, the list's energies can be several meV off.", "Spins are opposed in all of the Cr–V pairs at 2.89 Å and in none at 3.47 Å. The spins form (001) layers 1.5 to 2.9 Å apart, two up and two down.", "This is the lowest state found from 15 collinear starts. The list's distances and energies, per Cr or V atom, are from rougher runs with fewer k-points, on the structure relaxed from parallel spins. With the two compared states relaxed and with the full k-points, this state lies 22 meV per Cr or V atom below parallel spins. The list leaves out further states, from −0.2 up.", "The electrons with a U may settle in several states, and this is the lowest that a search found in this cell."]}}